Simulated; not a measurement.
{"formula": "YAl3(BO3)4", "space_group": "R32", "property": "Pockels effect", "method": {"name": "r²SCAN perturbation theory for χ⁽²⁾, the Raman tensors, the Born charges and the vibrations at Γ, in a clamped cell at 0 K and at low optical frequency", "program": "The DFT code, with our own scripts for combining those by Veithen, Gonze and Ghosez's formula", "known_error": "In our tests on ten bulk crystals with gaps over 1.5 eV in r²SCAN, a main entry was typically 16% from the measured one and 0.6 to 1.3 times it, but three or four times off against films of AlN and GaN, and other entries were rougher."}, "notes": ["r is in Voigt's notation, with x along a and z along c. Symmetry gives the entries that aren't listed, and all change sign in the inverted crystal.", "Each largest value is over all polarisations of the light and directions of the field. The field's sense, which isn't given, is the one that makes r positive, and its parts' signs follow that.", "A field E changes the refractive index n by −n³rE/2.", "The remaining notes are on the crystal's structure and ground state.", "The gap in r²SCAN is typically 20 to 30% too narrow, by our tests."], "structure": {"cell": {"a": 9.286, "c": 7.225}, "sites": [["Y", "3a", 0, 0, 0], ["Al", "9d", 0.4442, 0, 0], ["B", "3b", 0, 0, 0.5], ["B", "9e", 0.557, 0, 0.5], ["O", "9e", 0.1488, 0, 0.5], ["O", "9e", 0.4087, 0, 0.5], ["O", "18f", 0.0331, 0.816, 0.1881]], "relaxed_in": "r²SCAN", "starting_structure": "a calculated one from the Materials Project"}, "values": {"largest_r_pm_per_V": 1.43, "largest_n3r_pm_per_V": 8.05, "largest_n3r_over_the_permittivity_along_the_field_pm_per_V": 0.82, "of_the_largest_r": {"light_polarised": "at θ = 85° from z and φ = 30° from x", "field": "along b", "electrons_part_pm_per_V": 0.73, "ions_part_pm_per_V": 0.7, "clamped_permittivity_along_the_field": 9.82, "vibrations_that_give_most": [{"frequency_cm-1": 122, "part_pm_per_V": 0.22, "kinetic_energy": "60% on Y and 28% on O"}, {"frequency_cm-1": 400, "part_pm_per_V": 0.13, "kinetic_energy": "60% on O, 24% on Al and 12% on B"}, {"frequency_cm-1": 493, "part_pm_per_V": 0.09, "kinetic_energy": "51% on Al and 45% on O"}]}, "r_pm_per_V": {"r11": 1.42, "r41": 0.12}, "electrons_parts_pm_per_V": {"r11": 0.74, "r41": 0.0}, "ions_parts_pm_per_V": {"r11": 0.68, "r41": 0.12}, "refractive_indices_for_light_polarised": {"across c": 1.78, "along c": 1.706}}, "measured": ["Measured: refractive index 1.7553 (at 1064 nm, in the basal plane).", "Measured: refractive index 1.6869 (at 1064 nm, along c)."], "ground_state": {"method": "r²SCAN", "program": "dft", "energy_above_hull_meV_per_atom": 0, "magnetic_order": "none"}, "notes_on_the_results": {"notes": ["The electrons' response keeps r²SCAN's own gap, which is about 6.2 eV on its k-mesh, though a mesh can miss the band edges. The cell is clamped, as above its acoustic resonances, so the part that a piezoelectric strain adds is left out.", "The product n³r is largest for about the same light and field as r.", "The ratio of n³r to the clamped permittivity along the field is largest for about the same light and field as r."]}, "run_times": {"this_property": ["r²SCAN DFPT Raman tensors and χ⁽²⁾ with their ground state (20 atoms, 3×3×3 k-mesh, further k-points of its own for the field's response): 25 s on 16 vCPUs (AMD EPYC).", "r²SCAN DFPT Γ-point phonons, permittivity and Born charges with their ground state (20 atoms, 4×4×4 k-mesh, further k-points of its own for the field's response): 20 s on 16 vCPUs (AMD EPYC).", "Together these used 12 vCPU-minutes."]}}